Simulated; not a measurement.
{"formula": "RaSrHfZrO6", "space_group": "P2_1/m", "property": "relaxed structure and formation energy", "method": {"name": "r²SCAN", "program": "dft", "known_error": "On oxides and halides in our tests, it missed measured formation enthalpies by 0.07 eV per atom and volumes by 1% on average."}, "notes": ["A learned potential took the relaxation's first steps, and DFT finished it. No distortion of lower symmetry was looked for, except any that an order of spins or orbitals brings, so the crystal may be unstable against one.", "The values with spin–orbit coupling rest on a further run, with no atom moved. All the others leave it out.", "The hull is built from a list of measured and predicted phases of these elements, in the same method. Most of those were relaxed by a learned potential and then loosely by DFT, which in a few left the potential's cell as it was.", "In our tests the cohesive energies of 22 transition metals missed by 0.4 eV per atom on average, and a compound carries its elements' errors in proportion.", "A label such as O1 counts that element's sites, in the structure's order.", "Nearly all the compounds of Ra from which the hull is built are copies of like elements' compounds, so a missing competing phase is likelier than usual.", "Radium has no stable isotope, so this crystal is radioactive.", "The gap in r²SCAN is typically 20 to 30% too narrow, by our tests."], "values": {"formation_energy_eV_per_atom": -3.565, "energy_above_hull_meV_per_atom": 21, "cohesive_energy_eV_per_atom": 6.8, "band_gap_eV": 4.09, "gap_is_direct": false, "least_direct_gap_eV": 4.11, "density_g_per_cm3": 7.75, "volume_Å3_per_atom": 14.56, "magnetic_order": "none", "formation_energy_with_spin_orbit_eV_per_atom": -3.563, "band_gap_with_spin_orbit_eV": 4.05, "least_direct_gap_with_spin_orbit_eV": 4.07, "dimensions_of_bonding": 3, "is_polar": false, "nearest_neighbours_Å": {"Hf–O": 2.05, "Zr–O": 2.06, "Sr–O": 2.62, "Ra–O": 2.83}, "neighbours": {"Ra": "12 O at 2.83 to 3.15 Å [RaO₁₂ cuboctahedron]", "Sr": "12 O at 2.62 to 3.30 Å [SrO₁₂ cuboctahedron]", "Hf": "6 O (1 at 2.05, 4 at 2.09 and 1 at 2.13 Å) [HfO₆ octahedron]", "Zr": "6 O at 2.06 to 2.16 Å [ZrO₆ octahedron]", "O1": "1 Hf at 2.13 Å, 1 Zr at 2.16 Å (Hf–O–Zr 172°) and 4 Ra (1 at 2.83, 2 at 2.96 and 1 at 3.09 Å)", "O2": "1 Hf at 2.05 Å, 1 Zr at 2.06 Å (Hf–O–Zr 163°) and 4 Sr (1 at 2.62, 2 at 2.97 and 1 at 3.30 Å)", "O3 and O4": "1 Hf at 2.09 Å, 1 Zr at 2.10 to 2.11 Å (Hf–O–Zr 169 to 173°), 2 Ra at 2.89 to 3.15 Å and 2 Sr at 2.79 to 2.99 Å"}, "shortest_distances_of_other_pairs_Å": {"Sr–Zr": 3.56, "Sr–Hf": 3.56, "Ra–Hf": 3.63, "Ra–Zr": 3.63}, "lowest_mixture_of_other_formulas": [{"formula": "SrHfO3", "space_group": "Pnma", "share_of_atoms": 0.5, "formation_energy_eV_per_atom": -3.652, "structure_is_from": "the Materials Project"}, {"formula": "RaZrO3", "space_group": "Pm-3m", "share_of_atoms": 0.5, "formation_energy_eV_per_atom": -3.519, "structure_is_by_analogy": true}], "energy_above_that_mixture_meV_per_atom": 21}, "structure": {"cell": {"a": 5.915, "b": 5.906, "c": 8.333, "beta": 90.01}, "sites": [["Ra", "2e", 0.2463, 0.25, 0], ["Sr", "2e", 0.2452, 0.25, 0.4999], ["Hf", "2e", 0.7503, 0.25, 0.7435], ["Zr", "2e", 0.7504, 0.25, 0.2568], ["O", "2e", 0.7241, 0.25, 0.9986], ["O", "2e", 0.8027, 0.25, 0.5006], ["O", "4f", 0.0008, 0.5008, 0.2416], ["O", "4f", 0.4989, 0.501, 0.2816]], "relaxed_in": "r²SCAN", "before_relaxation": {"source": "a guess, made by putting other elements into another crystal's structure, with its cell estimated from like compounds, by learned potentials and a fit to DFT's volumes", "space_group": "P2_1", "cell": {"a": 5.906, "b": 5.907, "c": 8.353, "beta": 90}, "sites": [["Ra", "2a", 0.2469, 0, 0.4999], ["Sr", "2a", 0.2457, 0.0131, 0], ["Hf", "2a", 0.25, 0.5032, 0.2422], ["Zr", "2a", 0.2496, 0.5033, 0.7587], ["O", "2a", 0.0074, 0.2422, 0.7447], ["O", "2a", 0.0094, 0.2436, 0.2549], ["O", "2a", 0.2015, 0.4936, 0.0008], ["O", "2a", 0.2739, 0.5021, 0.4989], ["O", "2a", 0.491, 0.7585, 0.2181], ["O", "2a", 0.4928, 0.7606, 0.7815]]}}, "notes_on_the_results": {"notes": ["The crystal's relaxation began in space group P2_1 with 20 atoms in the primitive cell, and ended within 0.03 Å of the higher symmetry of space group P2_1/m.", "Through its 12 O, Ra shares faces with 4 Ra, 2 Sr, 4 Hf and 4 Zr, and corners with 4 Ra and 8 Sr. Through its 12 O, Sr shares faces with 2 Ra, 4 Sr, 4 Hf and 4 Zr, and corners with 8 Ra and 4 Sr. Through its 6 O, Hf shares faces with 4 Ra and 4 Sr, and corners with 6 Zr. Through its 6 O, Zr shares faces with 4 Ra and 4 Sr, and corners with 6 Hf.", "The formation energy is relative to bcc Ra, fcc Sr (ferromagnetic in r²SCAN, unlike the real metal; the moments lower that metal by about 8 meV per Sr atom), hcp Hf, ω-Zr (lower in r²SCAN than its usual form) and O₂ molecules.", "Another structure of this formula, one built by analogy with a form of BaSrHfZrO₆, in space group F-43m, lies 13 meV per atom above the crystal.", "No moments survive from a start with parallel spins.", "The band gap is indirect, from the zone-boundary point k = (0, 0, 0.5) to Γ. The least direct gap lies at Γ. Here k is in the reciprocal axes of the conventional cell."]}, "run_times": {"relaxation_and_ground_state": ["The learned potential PET-MAD, first guess at the structure, which DFT may not use (20 atoms): 12 s on 4 vCPUs (AMD EPYC).", "r²SCAN single point, 2 runs (20 atoms): 35 s (24 k-points) and 2.0 min (36 k-points, spin-polarised) on 4 vCPUs (Intel Xeon).", "r²SCAN relaxation, 2 runs (20 atoms): 65 s (150 k-points, 2 steps) and 85 s (36 k-points, 10 steps) on 16 vCPUs (Intel Xeon).", "r²SCAN single point with band energies, 2 runs (20 atoms, 36 k-points): 34 s (bands at 47 k-points) and 54 s (bands at 97 k-points) on 16 vCPUs (Intel Xeon).", "r²SCAN+SOC single point with band energies (20 atoms, 24 k-points, bands at 12 k-points): 2.1 min on 16 vCPUs (Intel Xeon).", "Together these used 1.8 vCPU-hours."]}}